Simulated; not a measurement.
{"step": "cyclo[CH(O)CH2CH2CHCHCH2CH2CH]* → cyclo[CCH(O)CH2CH2CHCHCH2CH2]* + H*", "face": "Ir(111)", "about": "Part of a network of reactions for the thermal atomic layer deposition of Ir on itself. The slab was cut from the crystal at rev-vdW-DF2's lattice (a = 3.859 Å), and is 11.1 Å thick, with its lowest 67% of atoms held. In rev-vdW-DF2's tests of this slab with Cl, CO and an adatom, a finer k-mesh than the energies' moved an energy of adsorption by up to 0.02 eV (1.0%), a wider cell (where the site was the same) by 0.05 eV (2.3%), and more held layers by 0.06 eV (2.9%), where the percentages are of those energies' mean size.", "method": "Plane-wave PAW DFT in our DFT code. rev-vdW-DF2 made the structures and vibrations, from starts that learned potentials proposed, and r²SCAN+rVV10, optB88-vdW and RPBE are single points on those structures. optB88-vdW is close kin to rev-vdW-DF2, so their agreement shows little, and RPBE has no dispersion, so it binds large fragments too weakly. A star marks what is adsorbed. Each fragment is alone in its cell on a clean face, where a film that grows is crowded and rough. Energies are electronic, with no zero-point energy unless they say so. The slab is Ir96, with its lowest 64 atoms held, in a cell of 1.03 nm² by 27.5 Å, with a dipole correction. Its k-mesh is 2×2 shifted for structures and 3×3 shifted for energies, which are extrapolated from a Gaussian smearing of 0.2 eV. Each energy had a search for lower electronic states. rev-vdW-DF2's also tested for a magnet, and the other methods have spin only where it found one. Wavenumbers are with the slab held still, so by the reduced mass the stretch of a bond to one of its atoms is too low, by up to about half where that atom is much the lighter. Reactants and products are each at their lowest found, and apart, from runs that aren't among those timed here. Atoms count as bonded within 1.22 times the sum of their covalent radii plus 0.1 Å, and hollows of different stacking aren't told apart.", "search": "The learned potential PET-MAD began 18 scans and 40 guesses with the bonds half made, and refined the lowest, which it also tried at 24 other places. Another learned potential climbed from 32 copies of the lowest tops. DFT tried 3 of the lowest paths, and a lower one may exist. Moves between sites and conformers are taken to be faster than the step. One calculator jumped between all these structures, which is the likely cause of any warning on its trajectory's energy.", "known_errors": ["Against 15 barriers of small molecules on Ru, Rh, Ir and NiAl, derived from measurements (three are those of functionals that match molecular beams, one of them RPBE), the mean absolute error was 0.41 eV (46% of the mean size) in rev-vdW-DF2, 0.50 (55%) in r²SCAN+rVV10, 0.35 (39%) in optB88-vdW and 0.16 (18%) in RPBE. On average rev-vdW-DF2 put the 7 from the gas 0.56 eV (77%) too low, the 5 splittings on the surface 0.29 eV (31%) too low and the 3 recombinations 0.28 eV (22%) too high. In rev-vdW-DF2, 29 differences between them of over 0.2 eV (0.87 on average) were 58% off, and 86% had the right sign. So rev-vdW-DF2 missed our pass mark (0.2 eV and 25%, with differences under 50% off and 85% right in sign). RPBE met it. Trends between faces are barely tested. No measured case had a halogen, a precursor or a large ligand, or was on Mo or a silicide.", "A random 162 steps were searched again on PET-MAD alone, about three times as hard and from another seed. In rev-vdW-DF2 its top was over 0.1 eV lower (about 14% of a typical barrier) in 24, and that much higher in 11. Only 10 of the lower ones were converged saddles that lead to the products, and those were at most 0.5 eV lower.", "As a test of the program alone, VASP made r²SCAN+rVV10 single points on the same structures for 1099 steps of smaller fragments without spin. Its barriers differed from our DFT code's by a mean 0.004 eV (0.6% of their mean size), and by at most 0.03."], "outcome": "The top is a saddle that was converged on DFT's forces, with a negative curvature along its mode. DFT relaxations from its two sides gave the structures before and after it. Those could stop at 0.05 eV/Å, so either may be a shelf and no true minimum.", "top_above_the_reactants_eV": {"rev-vdW-DF2": 0.22, "r²SCAN+rVV10": 0.18, "optB88-vdW": 0.27, "RPBE": 0.28, "range": "0.10 eV, 42% of their mean size (0.09 eV without RPBE)"}, "reaction_energy_eV": {"rev-vdW-DF2": -0.53, "r²SCAN+rVV10": -0.65, "optB88-vdW": -0.41, "RPBE": -0.44, "range": "0.24 eV, 47% of their mean size (0.24 eV without RPBE)", "signs": "agree"}, "rates": {"about": "By transition-state theory, at kT/h over the highest in free energy of the top and the two sides, with no tunnelling, diffusion or count of equivalent paths. Where two fragments meet, a constant is per site, and is to be multiplied by both coverages. The adsorbate's atoms vibrate harmonically on a rigid slab, with imaginary modes and those under 50 cm⁻¹ raised to that, which understates the entropy of what is loosely bound.", "°C": [200, 300, 400], "forward": {"rev-vdW-DF2_zero_point_change_to_the_top_eV": -0.11, "rev-vdW-DF2_prefactor_over_the_top_at_300_°C_per_s": "9.0e+12", "log10_rate_constant_per_s": {"rev-vdW-DF2": [11.7, 12.0, 12.2], "r²SCAN+rVV10": [12.1, 12.3, 12.5], "optB88-vdW": [11.1, 11.5, 11.8], "RPBE": [11.0, 11.4, 11.7], "range": [1.1, 0.9, 0.8], "range_without_RPBE": [1.0, 0.8, 0.7]}}, "backward": {"rev-vdW-DF2_zero_point_change_to_the_top_eV": 0.01, "rev-vdW-DF2_prefactor_over_the_top_at_300_°C_per_s": "8.9e+12", "log10_rate_constant_per_s": {"rev-vdW-DF2": [4.9, 6.3, 7.3], "r²SCAN+rVV10": [4.1, 5.6, 6.8], "optB88-vdW": [5.6, 7.0, 7.9], "RPBE": [5.2, 6.6, 7.6], "range": [1.5, 1.4, 1.1], "range_without_RPBE": [1.5, 1.4, 1.1]}}}, "in_rev-vdW-DF2": {"apart": {"cyclo[CH(O)CH2CH2CHCHCH2CH2CH]*": "O to 1 Ir; C to 1 Ir (×3)", "H*": "H to 1 Ir", "cyclo[CCH(O)CH2CH2CHCHCH2CH2]*": "O to 1 Ir; C to 2 Ir (×2); H to 1 Ir (×2); C to 1 Ir"}, "along_the_path": {"before": {"eV_against_the_top_on_the_structures_mesh": -0.21, "parting_C4–H5_Å": 1.17, "bonded": "O to 1 Ir; C to 1 Ir (×3)"}, "top": {"eV_against_the_top_on_the_structures_mesh": 0.0, "parting_C4–H5_Å": 1.59, "bonded": "O to 1 Ir; C to 2 Ir; H to 1 Ir; C to 1 Ir (×2)"}, "after": {"eV_against_the_top_on_the_structures_mesh": -0.41, "parting_C4–H5_Å": 2.47, "bonded": "O to 1 Ir; C to 2 Ir; H to 1 Ir (×2); C to 1 Ir (×2)"}}, "at_the_top": {"bonds_to_the_slab_Å": {"O1–Ir(s)": [2.0], "C4–Ir(s)": [2.03, 2.42], "H5–Ir(s)": [1.66], "C12–Ir(s)": [2.16], "C14–Ir(s)": [2.17]}, "own_bonds_Å": {"O1–C2": 1.41, "C2–C4": 1.53, "C4–C6": 1.52, "C6–C9": 1.53, "C9–C12": 1.52, "C12–C14": 1.52, "C14–C16": 1.54, "C2–C19": 1.55, "C16–C19": 1.53}, "bader_charge_e": -0.57, "bader_charges_e": {"O1": -0.92, "C2": 0.53, "C4": -0.17, "C6": 0.03, "C9": 0.05, "C12": -0.09, "C14": -0.1, "C16": 0.04, "C19": 0.02}, "work_function_eV": {"clean": 5.75, "with_it": 4.48}, "d_band_centre_of_the_bonded_atoms_when_clean_eV": -2.13, "largest_move_of_a_slab_atom_Å": 0.15, "wavenumbers_cm-1": "752i 105 126 159 183 245 265 293 321 343 364 399 440 495 515 539 558 571 617 628 726 779 799 813 874 908 939 952 993 998 1002 1017 1078 1100 1109 1137 1163 1197 1224 1230 1237 1249 1263 1295 1308 1327 1339 1343 1396 1413 1432 1935 2498 2558 2817 2884 2889 2899 2905 2923 2941 2950 2957", "structure_Å": "O1 0.00 0.00 2.05; C2 0.62 -1.12 2.64; H3 0.14 -1.26 3.64; C4 0.40 -2.39 1.81; H5 -1.18 -2.23 1.79; C6 0.39 -3.69 2.60; H7 -0.30 -3.60 3.46; H8 -0.12 -4.50 1.98; C9 1.73 -4.27 3.07; H10 1.55 -5.35 3.25; H11 1.97 -3.84 4.06; C12 2.97 -4.14 2.19; H13 3.67 -4.94 2.48; C14 3.71 -2.81 2.21; H15 4.77 -3.02 2.46; C16 3.26 -1.71 3.17; H17 4.13 -1.05 3.32; H18 3.09 -2.18 4.16; C19 2.11 -0.74 2.88; H20 2.09 0.02 3.68; H21 2.40 -0.14 1.97; Ir(s) 0.02 0.11 0.06; Ir(s) 1.35 -2.33 0.02; Ir(s) -1.35 -2.30 0.15; Ir(s) 2.75 -4.67 0.11; Ir(s) 4.08 -2.31 0.12"}}, "run_times": ["a search for a fragment's poses with the learned potential PET-MAD (117 atoms): 922 s on 16 vCPUs (AMD EPYC).", "a search for a step's saddles with the learned potential PET-MAD (117 atoms): 975 s on 16 vCPUs (AMD EPYC).", "rev-vdW-DF2 search for a saddle and its ends in our DFT code, with the learned potential PET-MAD choosing the steps (117 atoms): 1,579 s on 16 vCPUs (AMD EPYC).", "rev-vdW-DF2 relaxation of a slab in our DFT code (96 atoms): 58 s on 16 vCPUs (AMD EPYC).", "rev-vdW-DF2 single point on a slab in our DFT code, with a search for lower electronic states, 3 runs (96 to 117 atoms): 30 to 594 s each on 16 vCPUs (AMD EPYC).", "r²SCAN+rVV10 single point on a slab in our DFT code, with a search for lower electronic states, 2 runs (96 to 117 atoms): 206 to 406 s each on 16 vCPUs (AMD EPYC).", "optB88-vdW single point on a slab in our DFT code, with a search for lower electronic states, 2 runs (96 to 117 atoms): 52 to 156 s each on 16 vCPUs (AMD EPYC).", "RPBE single point on a slab in our DFT code, with a search for lower electronic states, 2 runs (96 to 117 atoms): 39 to 74 s each on 16 vCPUs (AMD EPYC).", "searches for saddles and their ends with a learned potential, and not DFT (117 atoms): 13 s on one shared H100.", "rev-vdW-DF2 force constants of an adsorbate by finite differences in our DFT code, 4 runs (117 atoms): 861 to 1,664 s each on 16 vCPUs (AMD EPYC, Intel Xeon)."]}